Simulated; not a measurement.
{"formula": "Tl3CeBi3S8", "space_group": "R-3m", "property": "refractive index and optical absorption", "method": {"name": "r²SCAN with spin–orbit coupling, by independent particles, with the shift that would give HSE06's gap without the coupling, and without excitons, local fields or phonons", "program": "dft", "known_error": "In our tests it missed 15 measured gaps of compounds of Tl, Pb or Bi by 0.4 eV on average, mostly too low, and eight refractive indices were 4% too high."}, "notes": ["Each transition is smeared by 0.1 eV, which limits how well an onset is placed.", "The remaining notes are on the crystal's structure and ground state.", "r²SCAN leaves the 4f electron of trivalent Ce at the Fermi level, which can make an insulator a metal. A partly filled 4f shell has several states in r²SCAN, and a calculation can end in one that is up to 0.1 eV per atom above the lowest.", "Without spin–orbit coupling, the gap in r²SCAN+rVV10 of a compound of Pb, Bi or Po can be far wider than the real one, as it is in PbTe and Bi₂Te₃.", "With spin–orbit coupling a gap in r²SCAN+rVV10 is usually too narrow, so it needn't be nearer the real one than the gap without."], "caution": "Some of these results are doubtful; see the notes after them.", "values": {"refractive_index_at_long_wavelengths": 3.25, "electronic_permittivity": 10.6, "refractive_index_at_589_nm": 4.01, "refractive_index_at_589_nm_by_polarisation": {"across c": 4.01, "along c": 4.0}, "birefringence_at_long_wavelengths": 0.037, "birefringence_at_589_nm": 0.018, "abbe_number": null, "onset_of_direct_absorption_at_1_per_μm_eV": 1.41, "onset_above_band_gap_eV": 0.39, "onset_of_direct_absorption_at_10_per_μm_eV": 2.12, "direct_absorption_at_589_nm_per_μm": 9.6, "efficiency_of_an_ideal_solar_cell_0.5_μm_thick_by_direct_absorption_percent": 23.2}, "structure": {"cell": {"a": 8.139, "c": 22.18}, "sites": [["Tl", "9d", 0.5, 0, 0.5], ["Ce", "3a", 0, 0, 0], ["Bi", "9e", 0.5, 0, 0], ["S", "6c", 0, 0, 0.2624], ["S", "18h", 0.1621, 0.8379, 0.0684]], "relaxed_in": "r²SCAN+rVV10", "starting_structure": "a calculated one from the Alexandria database"}, "ground_state": {"method": "r²SCAN+rVV10", "program": "dft", "energy_above_hull_meV_per_atom": 32, "magnetic_order": "none"}, "notes_on_the_results": {"notes": ["Every transition is moved up by 0.62 eV, which without the coupling would make the least direct gap 1.13 eV, as in HSE06. The coupling narrows r²SCAN's least direct gap by 0.11 eV, to 0.40 eV, which the shift makes 1.02 eV. It narrows r²SCAN's band gap by 0.11 eV, and the same change turns the 1.13 eV in HSE06 into 1.02 eV.", "Direct absorption that is under 1 per μm, but can still matter in a thick piece, begins at the least direct gap of 1.02 eV.", "The polarisations' onsets lie close together: their spread, from where one reaches 1 per μm to where all do, is 0.08 eV.", "Up to 8 eV, the mean ε₂, smoothed by 0.1 eV, has a peak of 17 at 4.2 eV.", "Light of 589 nm lies above the direct gap, so the index there is the real part of a complex one, which we haven't tested and which can change fast with the wavelength. The mean index rises by 0.1068 from 656 to 486 nm, for an Abbe number of 28.2, which doesn't count, since the crystal absorbs at or near those wavelengths.", "Sunlight (AM1.5G) offers 47.2 mA/cm² above the band gap of 1.02 eV, of which a film 500 nm thick on a mirror, with no reflection at its front, absorbs 34.9. With only the radiative loss of a perfect absorber with that gap, a film's efficiency would be 23.2%. That is as uncertain as the absorption near the edge.", "Without the coupling, by the same functional and shift, absorption would reach 1 per μm at 1.77 eV, which is 0.64 eV above its band gap of 1.13 eV; the spread between polarisations would be 0.20 eV; at 589 nm the absorption would be 3.1 per μm and the index 3.54; a film's efficiency would be 19.7%.", "The shift exceeds the unshifted direct gap with the coupling, so the strength of the absorption near the edge is uncertain. r²SCAN misplaces the f levels of Ce, so the transitions from or to them are unreliable.", "HSE06's own gap with the coupling is 0.77 eV, where this spectrum takes 1.02.", "The remaining notes are on the crystal's structure and ground state.", "Its Ce comes out tetravalent, with no moment, which is doubtful in a compound without N, O, F or Cl: in our tests Ce was trivalent in all 30 such compounds that had a gap and a measured structure, though most of their formulas ask for that. So the real crystal, if it exists, may have moments on Ce, and then a narrower gap or none, whatever the method's usual error."]}, "run_times": {"this_property": ["r²SCAN single point, 2 runs (15 atoms): 7 s (25 k-points) and 10 s (98 k-points) on 4 vCPUs (Intel Xeon).", "r²SCAN single point with band energies (15 atoms, 4×4×4 k-mesh, bands at 50 k-points): 12 s on 16 vCPUs (Intel Xeon).", "r²SCAN single point with band energies (15 atoms, 4×4×4 k-mesh, bands at 3 k-points): 14 s on 4 vCPUs (Intel Xeon).", "HSE06 single point with band energies (15 atoms, 50 k-points, bands at 2 k-points): 7.4 min on 16 vCPUs (Intel Xeon).", "r²SCAN+SOC single point with band energies (15 atoms, 50 k-points, with a search for the band edges over many further k-points): 29 s on 16 vCPUs (Intel Xeon).", "r²SCAN+SOC ground state and band symmetries (15 atoms, 4×4×4 k-mesh): 1.9 min on 16 vCPUs (Intel Xeon).", "r²SCAN+SOC single point with independent-particle optics (15 atoms, 4×4×4 k-mesh, 12×12×12 k-mesh for the optics, 176 empty bands): 39 min on 32 vCPUs (Intel Xeon).", "r²SCAN single point with independent-particle optics (15 atoms, 4×4×4 k-mesh, 12×12×12 k-mesh for the optics, 160 bands): 80 s on 16 vCPUs (Intel Xeon).", "r²SCAN single point with independent-particle optics (15 atoms, 108 k-points, 160 bands, k·p interpolation between the k-points): 2.0 min on 4 vCPUs (Intel Xeon).", "Together these used 24 vCPU-hours."]}}